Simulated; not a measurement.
{"material": "amorphous Ta₀.₇Zn₀.₃O₁.₄₉N₀.₃₇ on GaN", "family": "amorphous insulators on GaN and silicon carbide", "design": {"channel": "GaN", "host": "Ta", "guest": "Zn", "share": 0.3, "nitrogen": 0.2}, "what": "one periodic stack of amorphous Ta₀.₇Zn₀.₃O₁.₄₉N₀.₃₇ and GaN(0001), with two interfaces", "formula": "Ga120Ta28Zn12H18N136O67", "method": "Quenched from the melt with the learned potential PET-MAD, and partly relaxed in r²SCAN with the channel's inner planes held. The barriers use this stack's line-up, HSE06 edges for the channel, and dielectric-dependent PBE0 edges for the vibrating glass. The channel is two mirrored halves, whose backs are capped with hydrogen and face each other across a gap.", "check_against_measurements": {"summary": "Barriers for holes were compared with 18 photoemission values from three groups, mostly of simple oxides on GaN. A change of insulator within one group's values was 0.63 eV off, against 1.03 eV for predicting no change, but among the metal oxides alone it was hardly better than predicting no change. Barriers for electrons failed the same check (1.6 eV off, no better than no change), and oxynitrides, the interface's own dipole and the other properties are unchecked.", "properties": {"barrier for holes": {"bar": "missed, with an error in a change of 0.63 eV, where 0.5 was allowed and predicting no change gives 1.03", "least_change_taken_as_resolved": "0.65 eV"}}, "failed": {"barrier for electrons": "an error in a change of 1.63 eV, against a bar of 0.50 and 1.60 for predicting no change"}}, "known_limit": "Against 12 measured cases on GaN and SiC, ten of this method's conduction edges were within about 0.8 eV, as often high as low. MgO's was about 3 eV too low, and that of an oxide of Al and Ti 1.5 eV too high. So a change in the barrier for electrons between insulators was no better than predicting none.", "caveats": ["By our own rule, a cell is partly crystallised if its cations' strongest Bragg peak is over half a perfect crystal's. Glassy ones have 0.15 to 0.4 of it, and some lie between.", "The hybrid's gaps of these glasses can miss those of real films by about 2 eV either way. Silica's is 9.9 eV against a measured 8.9 (Afanas'ev and Stesmans, 2000), and MgO's barriers on GaN are 2.3 eV for holes and 0.1 for electrons, against a measured 1.2 and 2.8 (Supardan and colleagues, 2019)."], "against_photoemission": "This very pair wasn't compared. In the check's Ta₂O₅ on GaN, the insulator's conduction edge over the channel's valence edge is 0.78 eV above one group's measured value, and the barrier for holes is 0.44 eV above one group's measured value. Nitrogen moves the valence edge, and this design may miss by another amount.", "quench_ps": 13.8, "partly_crystallised": false, "strongest_bragg_peak_of_the_cations": 0.354, "barriers_ev": {"electrons": 0.764, "holes": 0.414}, "r2scan_gap_at_one_k_point_ev": 1.97, "largest_force_left_ev_angstrom": 0.126, "structure_from_learned_potential": {"lattice_angstrom": [[9.567, 5.524, 0.0], [-9.567, 5.524, 0.0], [0.0, 0.0, 47.277]], "sites_fractional": [["Ga", 0.9973, 0.5029, 0.5929], ["Ga", 0.1641, 0.8353, 0.5932], ["Ga", 0.9951, 0.0001, 0.5934], ["Ga", 0.1652, 0.3362, 0.592], ["Ga", 0.3349, 0.6709, 0.5929], ["Ga", 0.3321, 0.1709, 0.5928], ["Ga", 0.4979, 0.5016, 0.5937], ["Ga", 0.6633, 0.8361, 0.5936], ["Ga", 0.5002, 0.0059, 0.5942], ["Ga", 0.6668, 0.3382, 0.5922], ["Ga", 0.8306, 0.6715, 0.5939], ["Ga", 0.8307, 0.1705, 0.594], ["N", 0.1656, 0.6685, 0.58], ["N", 0.3312, 0.0022, 0.5804], ["N", 0.1634, 0.1671, 0.5792], ["N", 0.3314, 0.5031, 0.5797], ["N", 0.4982, 0.8384, 0.5796], ["N", 0.4984, 0.3353, 0.5796], ["N", 0.6656, 0.6705, 0.5793], ["N", 0.8309, 0.0039, 0.5804], ["N", 0.6654, 0.1699, 0.5791], ["N", 0.8341, 0.5068, 0.5793], ["N", 0.9983, 0.8356, 0.5797], ["N", 0.9974, 0.3365, 0.5802], ["Ga", 0.1666, 0.6669, 0.5387], ["Ga", 0.3335, 0.0002, 0.5389], ["Ga", 0.1662, 0.1662, 0.5384], ["Ga", 0.3336, 0.5007, 0.5385], ["Ga", 0.5001, 0.8342, 0.5386], ["Ga", 0.4999, 0.3338, 0.5385], ["Ga", 0.6669, 0.6672, 0.5386], ["Ga", 0.8329, 0.0004, 0.5389], ["Ga", 0.6664, 0.1667, 0.5385], ["Ga", 0.8336, 0.5013, 0.5384], ["Ga", 0.9995, 0.8333, 0.5386], ["Ga", 0.9992, 0.3335, 0.5386], ["N", 0.0, 0.5, 0.525], ["N", 0.1667, 0.8333, 0.525], ["N", 0.0, 0.0, 0.525], ["N", 0.1667, 0.3333, 0.525], ["N", 0.3333, 0.6667, 0.525], ["N", 0.3333, 0.1667, 0.525], ["N", 0.5, 0.5, 0.525], ["N", 0.6667, 0.8333, 0.525], ["N", 0.5, 0.0, 0.525], ["N", 0.6667, 0.3333, 0.525], ["N", 0.8333, 0.6667, 0.525], ["N", 0.8333, 0.1667, 0.525], ["Ga", 0.0, 0.5, 0.4836], ["Ga", 0.1667, 0.8333, 0.4836], ["Ga", 0.0, 0.0, 0.4836], ["Ga", 0.1667, 0.3333, 0.4836], ["Ga", 0.3333, 0.6667, 0.4836], ["Ga", 0.3333, 0.1667, 0.4836], ["Ga", 0.5, 0.5, 0.4836], ["Ga", 0.6667, 0.8333, 0.4836], ["Ga", 0.5, 0.0, 0.4836], ["Ga", 0.6667, 0.3333, 0.4836], ["Ga", 0.8333, 0.6667, 0.4836], ["Ga", 0.8333, 0.1667, 0.4836], ["N", 0.1667, 0.6667, 0.4701], ["N", 0.3333, 1.0, 0.4701], ["N", 0.1667, 0.1667, 0.4701], ["N", 0.3333, 0.5, 0.4701], ["N", 0.5, 0.8333, 0.4701], ["N", 0.5, 0.3333, 0.4701], ["N", 0.6667, 0.6667, 0.4701], ["N", 0.8333, 1.0, 0.4701], ["N", 0.6667, 0.1667, 0.4701], ["N", 0.8333, 0.5, 0.4701], ["N", 0.0, 0.8333, 0.4701], ["N", 1.0, 0.3333, 0.4701], ["Ga", 0.1667, 0.6667, 0.4287], ["Ga", 0.3333, 1.0, 0.4287], ["Ga", 0.1667, 0.1667, 0.4287], ["Ga", 0.3333, 0.5, 0.4287], ["Ga", 0.5, 0.8333, 0.4287], ["Ga", 0.5, 0.3333, 0.4287], ["Ga", 0.6667, 0.6667, 0.4287], ["Ga", 0.8333, 1.0, 0.4287], ["Ga", 0.6667, 0.1667, 0.4287], ["Ga", 0.8333, 0.5, 0.4287], ["Ga", 0.0, 0.8333, 0.4287], ["Ga", 1.0, 0.3333, 0.4287], ["N", 0.0, 0.5, 0.4151], ["N", 0.1667, 0.8333, 0.4151], ["N", 0.0, 0.0, 0.4151], ["N", 0.1667, 0.3333, 0.4151], ["N", 0.3333, 0.6667, 0.4151], ["N", 0.3333, 0.1667, 0.4151], ["N", 0.5, 0.5, 0.4151], ["N", 0.6667, 0.8333, 0.4151], ["N", 0.5, 0.0, 0.4151], ["N", 0.6667, 0.3333, 0.4151], ["N", 0.8333, 0.6667, 0.4151], ["N", 0.8333, 0.1667, 0.4151], ["Ga", 0.0, 0.5, 0.3737], ["Ga", 0.1667, 0.8333, 0.3737], ["Ga", 0.0, 0.0, 0.3737], ["Ga", 0.1667, 0.3333, 0.3737], ["Ga", 0.3333, 0.6667, 0.3737], ["Ga", 0.3333, 0.1667, 0.3737], ["Ga", 0.5, 0.5, 0.3737], ["Ga", 0.6667, 0.8333, 0.3737], ["Ga", 0.5, 0.0, 0.3737], ["Ga", 0.6667, 0.3333, 0.3737], ["Ga", 0.8333, 0.6667, 0.3737], ["Ga", 0.8333, 0.1667, 0.3737], ["N", 0.1667, 0.6667, 0.3602], ["N", 0.3333, 1.0, 0.3602], ["N", 0.1667, 0.1667, 0.3602], ["N", 0.3333, 0.5, 0.3602], ["N", 0.5, 0.8333, 0.3602], ["N", 0.5, 0.3333, 0.3602], ["N", 0.6667, 0.6667, 0.3602], ["N", 0.8333, 1.0, 0.3602], ["N", 0.6667, 0.1667, 0.3602], ["N", 0.8333, 0.5, 0.3602], ["N", 0.0, 0.8333, 0.3602], ["N", 1.0, 0.3333, 0.3602], ["H", 0.3333, 1.0, 0.3386], ["H", 0.1667, 0.1667, 0.3386], ["H", 0.3333, 0.5, 0.3386], ["H", 0.5, 0.8333, 0.3386], ["H", 0.6667, 0.6667, 0.3386], ["H", 0.6667, 0.1667, 0.3386], ["H", 0.8333, 0.5, 0.3386], ["H", 0.0, 0.8333, 0.3386], ["H", 1.0, 0.3333, 0.3386], ["Ga", 0.9963, 0.4992, 0.0008], ["Ga", 0.169, 0.8346, 0.0], ["Ga", 0.9989, 0.9965, 0.0016], ["Ga", 0.1622, 0.3321, 0.9999], ["Ga", 0.33, 0.6632, 0.0015], ["Ga", 0.3332, 0.1663, 0.0006], ["Ga", 0.4962, 0.4982, 0.0014], ["Ga", 0.6648, 0.8314, 0.9997], ["Ga", 0.4991, 0.9963, 0.0005], ["Ga", 0.6639, 0.3304, 0.0017], ["Ga", 0.8298, 0.6659, 0.0005], ["Ga", 0.8313, 0.1654, 0.0003], ["N", 0.1629, 0.6651, 0.0137], ["N", 0.3348, 0.0012, 0.0143], ["N", 0.1646, 0.1658, 0.0135], ["N", 0.3278, 0.4969, 0.0142], ["N", 0.4988, 0.8293, 0.014], ["N", 0.4988, 0.3325, 0.0143], ["N", 0.6628, 0.6655, 0.0137], ["N", 0.8325, 0.999, 0.0133], ["N", 0.6653, 0.1634, 0.0143], ["N", 0.8296, 0.5, 0.0138], ["N", 0.9998, 0.8301, 0.0139], ["N", 0.9974, 0.3321, 0.0136], ["Ga", 0.1661, 0.6667, 0.055], ["Ga", 0.3338, 0.0003, 0.0551], ["Ga", 0.1668, 0.1669, 0.0549], ["Ga", 0.3324, 0.4995, 0.0552], ["Ga", 0.5003, 0.833, 0.055], ["Ga", 0.4998, 0.333, 0.0553], ["Ga", 0.6662, 0.6668, 0.055], ["Ga", 0.8331, 1.0, 0.0549], ["Ga", 0.6665, 0.1659, 0.0552], ["Ga", 0.8329, 0.5003, 0.0551], ["Ga", 0.0003, 0.8327, 0.055], ["Ga", 0.9999, 0.3331, 0.0549], ["N", 0.0, 0.5, 0.0685], ["N", 0.1667, 0.8333, 0.0685], ["N", 0.0, 0.0, 0.0685], ["N", 0.1667, 0.3333, 0.0685], ["N", 0.3333, 0.6667, 0.0685], ["N", 0.3333, 0.1667, 0.0685], ["N", 0.5, 0.5, 0.0685], ["N", 0.6667, 0.8333, 0.0685], ["N", 0.5, 0.0, 0.0685], ["N", 0.6667, 0.3333, 0.0685], ["N", 0.8333, 0.6667, 0.0685], ["N", 0.8333, 0.1667, 0.0685], ["Ga", 0.0, 0.5, 0.1099], ["Ga", 0.1667, 0.8333, 0.1099], ["Ga", 0.0, 0.0, 0.1099], ["Ga", 0.1667, 0.3333, 0.1099], ["Ga", 0.3333, 0.6667, 0.1099], ["Ga", 0.3333, 0.1667, 0.1099], ["Ga", 0.5, 0.5, 0.1099], ["Ga", 0.6667, 0.8333, 0.1099], ["Ga", 0.5, 0.0, 0.1099], ["Ga", 0.6667, 0.3333, 0.1099], ["Ga", 0.8333, 0.6667, 0.1099], ["Ga", 0.8333, 0.1667, 0.1099], ["N", 0.1667, 0.6667, 0.1234], ["N", 0.3333, 1.0, 0.1234], ["N", 0.1667, 0.1667, 0.1234], ["N", 0.3333, 0.5, 0.1234], ["N", 0.5, 0.8333, 0.1234], ["N", 0.5, 0.3333, 0.1234], ["N", 0.6667, 0.6667, 0.1234], ["N", 0.8333, 1.0, 0.1234], ["N", 0.6667, 0.1667, 0.1234], ["N", 0.8333, 0.5, 0.1234], ["N", 0.0, 0.8333, 0.1234], ["N", 1.0, 0.3333, 0.1234], ["Ga", 0.1667, 0.6667, 0.1648], ["Ga", 0.3333, 1.0, 0.1648], ["Ga", 0.1667, 0.1667, 0.1648], ["Ga", 0.3333, 0.5, 0.1648], ["Ga", 0.5, 0.8333, 0.1648], ["Ga", 0.5, 0.3333, 0.1648], ["Ga", 0.6667, 0.6667, 0.1648], ["Ga", 0.8333, 1.0, 0.1648], ["Ga", 0.6667, 0.1667, 0.1648], ["Ga", 0.8333, 0.5, 0.1648], ["Ga", 0.0, 0.8333, 0.1648], ["Ga", 1.0, 0.3333, 0.1648], ["N", 0.0, 0.5, 0.1783], ["N", 0.1667, 0.8333, 0.1783], ["N", 0.0, 0.0, 0.1783], ["N", 0.1667, 0.3333, 0.1783], ["N", 0.3333, 0.6667, 0.1783], ["N", 0.3333, 0.1667, 0.1783], ["N", 0.5, 0.5, 0.1783], ["N", 0.6667, 0.8333, 0.1783], ["N", 0.5, 0.0, 0.1783], ["N", 0.6667, 0.3333, 0.1783], ["N", 0.8333, 0.6667, 0.1783], ["N", 0.8333, 0.1667, 0.1783], ["Ga", 0.0, 0.5, 0.2197], ["Ga", 0.1667, 0.8333, 0.2197], ["Ga", 0.0, 0.0, 0.2197], ["Ga", 0.1667, 0.3333, 0.2197], ["Ga", 0.3333, 0.6667, 0.2197], ["Ga", 0.3333, 0.1667, 0.2197], ["Ga", 0.5, 0.5, 0.2197], ["Ga", 0.6667, 0.8333, 0.2197], ["Ga", 0.5, 0.0, 0.2197], ["Ga", 0.6667, 0.3333, 0.2197], ["Ga", 0.8333, 0.6667, 0.2197], ["Ga", 0.8333, 0.1667, 0.2197], ["N", 0.1667, 0.6667, 0.2333], ["N", 0.3333, 1.0, 0.2333], ["N", 0.1667, 0.1667, 0.2333], ["N", 0.3333, 0.5, 0.2333], ["N", 0.5, 0.8333, 0.2333], ["N", 0.5, 0.3333, 0.2333], ["N", 0.6667, 0.6667, 0.2333], ["N", 0.8333, 1.0, 0.2333], ["N", 0.6667, 0.1667, 0.2333], ["N", 0.8333, 0.5, 0.2333], ["N", 0.0, 0.8333, 0.2333], ["N", 1.0, 0.3333, 0.2333], ["H", 0.3333, 1.0, 0.2549], ["H", 0.1667, 0.1667, 0.2549], ["H", 0.3333, 0.5, 0.2549], ["H", 0.5, 0.8333, 0.2549], ["H", 0.6667, 0.6667, 0.2549], ["H", 0.6667, 0.1667, 0.2549], ["H", 0.8333, 0.5, 0.2549], ["H", 0.0, 0.8333, 0.2549], ["H", 1.0, 0.3333, 0.2549], ["N", 0.6421, 0.8286, 0.6333], ["O", 0.3368, 0.8368, 0.6755], ["O", 0.8103, 0.3133, 0.8525], ["O", 0.0028, 0.5247, 0.6336], ["O", 0.9569, 0.47, 0.9626], ["O", 0.5424, 0.2472, 0.8755], ["Ta", 0.0089, 0.847, 0.6588], ["O", 0.1388, 0.1488, 0.9193], ["O", 0.4582, 0.4733, 0.9636], ["O", 0.6885, 0.8536, 0.9602], ["Ta", 0.0677, 0.7518, 0.8863], ["O", 0.3458, 0.0816, 0.7742], ["Ta", 0.02, 0.3625, 0.8701], ["O", 0.6948, 0.5421, 0.6799], ["O", 0.3111, 0.5274, 0.7948], ["Ta", 0.4877, 0.5523, 0.807], ["Ta", 0.6397, 0.6611, 0.6521], ["O", 0.3164, 0.1713, 0.6323], ["Ta", 0.3295, 0.8116, 0.9402], ["Ta", 0.1794, 0.9583, 0.7535], ["Ta", 0.7303, 0.3984, 0.8746], ["O", 0.7943, 0.4977, 0.788], ["O", 0.3287, 0.0366, 0.912], ["O", 0.7724, 0.3579, 0.6833], ["O", 0.5322, 0.748, 0.7939], ["N", 0.7014, 0.3564, 0.6313], ["O", 0.8959, 0.0516, 0.7415], ["N", 0.532, 0.7101, 0.6821], ["O", 0.1537, 0.3096, 0.6305], ["Ta", 0.4941, 0.6125, 0.7169], ["O", 0.0844, 0.4386, 0.8316], ["O", 0.6678, 0.8553, 0.8584], ["N", 0.0017, 0.9939, 0.6341], ["O", 0.0294, 0.7425, 0.8141], ["O", 0.6479, 0.0245, 0.6796], ["N", 0.4447, 0.4141, 0.7105], ["Zn", 0.9931, 0.1909, 0.9336], ["O", 0.6673, 0.1521, 0.9187], ["Ta", 0.6515, 0.986, 0.9333], ["Ta", 0.6672, 0.8865, 0.8185], ["N", 0.3324, 0.1724, 0.9598], ["O", 0.1593, 0.0799, 0.73], ["N", 0.0078, 0.8413, 0.9153], ["Ta", 0.524, 0.8633, 0.6584], ["O", 0.3277, 0.6915, 0.6322], ["Zn", 0.8371, 0.7051, 0.7259], ["O", 0.423, 0.4598, 0.8396], ["N", 0.5014, 0.9781, 0.9606], ["O", 0.5083, 0.2024, 0.6779], ["Ta", 0.0987, 0.4082, 0.7931], ["Ta", 0.3502, 0.0926, 0.8718], ["O", 0.9455, 0.325, 0.9106], ["Ta", 0.1741, 0.6664, 0.6565], ["Zn", 0.029, 0.0512, 0.8793], ["Ta", 0.6291, 0.3733, 0.7657], ["O", 0.2155, 0.8934, 0.8653], ["O", 0.6611, 0.3051, 0.9628], ["Ta", 0.8313, 0.8214, 0.936], ["O", 0.1773, 0.5719, 0.6875], ["Ta", 0.5897, 0.359, 0.7019], ["O", 0.3708, 0.658, 0.7365], ["N", 0.5078, 0.5195, 0.6325], ["Ta", 0.9772, 0.6432, 0.7817], ["Zn", 0.2697, 0.7325, 0.7137], ["O", 0.9614, 0.5648, 0.8745], ["Ta", 0.7455, 0.7339, 0.864], ["Zn", 0.7676, 0.214, 0.8152], ["Zn", 0.3227, 0.3796, 0.8733], ["Zn", 0.491, 0.1459, 0.946], ["Ta", 0.449, 0.0336, 0.8003], ["N", 0.6118, 0.0199, 0.816], ["O", 0.8496, 0.9698, 0.8051], ["O", 0.735, 0.4869, 0.7333], ["O", 0.3947, 0.0806, 0.8331], ["O", 0.7076, 0.5405, 0.8606], ["O", 0.0804, 0.011, 0.7871], ["N", 0.8318, 0.6808, 0.6353], ["N", 0.9899, 0.7711, 0.7542], ["O", 0.1506, 0.2869, 0.7717], ["O", 0.2365, 0.1647, 0.8665], ["Ta", 0.9798, 0.1103, 0.7757], ["O", 0.3158, 0.6704, 0.9622], ["O", 0.0083, 0.6758, 0.6751], ["O", 0.4088, 0.3768, 0.9076], ["O", 0.1894, 0.7274, 0.9101], ["O", 0.8121, 0.6886, 0.9622], ["O", 0.1977, 0.4439, 0.8833], ["O", 0.2568, 0.8698, 0.734], ["O", 0.3343, 0.8466, 0.793], ["O", 0.511, 0.4349, 0.7808], ["O", 0.1768, 0.0015, 0.6733], ["O", 0.6723, 0.6852, 0.8235], ["Zn", 0.9997, 0.8988, 0.8205], ["O", 0.982, 0.1848, 0.8649], ["Ta", 0.1619, 0.9931, 0.9386], ["O", 0.9008, 0.8409, 0.6919], ["Ta", 0.3227, 0.3286, 0.942], ["N", 0.5122, 0.0245, 0.6345], ["O", 0.7201, 0.7172, 0.9045], ["O", 0.8302, 0.9962, 0.9195], ["O", 0.0881, 0.5546, 0.7734], ["N", 0.9209, 0.2391, 0.7924], ["Ta", 0.6752, 0.1836, 0.6546], ["Ta", 0.8223, 0.3362, 0.9393], ["Ta", 0.1532, 0.1625, 0.6495], ["O", 0.619, 0.2293, 0.7894], ["O", 0.6588, 0.6916, 0.7357], ["O", 0.8273, 0.1706, 0.9604], ["O", 0.5426, 0.244, 0.7354], ["N", 0.9394, 0.8582, 0.8605], ["N", 0.2047, 0.8671, 0.9605], ["Ta", 0.8282, 0.508, 0.654], ["O", 0.1578, 0.3232, 0.96], ["O", 0.1085, 0.1975, 0.6868], ["Zn", 0.9731, 0.0273, 0.7076], ["O", 0.4932, 0.8523, 0.9143], ["Zn", 0.3533, 0.7088, 0.7743], ["Zn", 0.2638, 0.2609, 0.713], ["Zn", 0.3547, 0.0311, 0.6559], ["O", 0.0018, 0.9747, 0.9619], ["O", 0.1523, 0.8239, 0.633], ["O", 0.7662, 0.4327, 0.913], ["O", 0.8138, 0.1814, 0.6331]]}, "structure_after_r2scan": {"lattice_angstrom": [[9.567, 5.524, 0.0], [-9.567, 5.524, 0.0], [0.0, 0.0, 47.277]], "sites_fractional": [["Ga", 1.0, 0.5024, 0.5926], ["Ga", 0.1662, 0.8344, 0.5932], ["Ga", 0.9974, 0.9992, 0.5936], ["Ga", 0.1666, 0.3345, 0.5921], ["Ga", 0.3364, 0.6703, 0.5925], ["Ga", 0.3341, 0.1699, 0.5924], ["Ga", 0.4996, 0.5004, 0.5935], ["Ga", 0.665, 0.8348, 0.5935], ["Ga", 0.5023, 0.0048, 0.5941], ["Ga", 0.6692, 0.3372, 0.5924], ["Ga", 0.8329, 0.6703, 0.5939], ["Ga", 0.8325, 0.1693, 0.5936], ["N", 0.1676, 0.6683, 0.5798], ["N", 0.3333, 0.0013, 0.5804], ["N", 0.1651, 0.1662, 0.5791], ["N", 0.3328, 0.502, 0.5798], ["N", 0.5001, 0.8375, 0.5795], ["N", 0.5009, 0.3345, 0.5795], ["N", 0.6676, 0.6696, 0.5793], ["N", 0.833, 0.0027, 0.5804], ["N", 0.6675, 0.1691, 0.5791], ["N", 0.8365, 0.506, 0.5793], ["N", 0.0005, 0.8348, 0.5798], ["N", 0.9993, 0.3356, 0.5802], ["Ga", 0.1668, 0.667, 0.5386], ["Ga", 0.3337, 0.0001, 0.5389], ["Ga", 0.1662, 0.1661, 0.5384], ["Ga", 0.3337, 0.5005, 0.5386], ["Ga", 0.5004, 0.8344, 0.5386], ["Ga", 0.5003, 0.3337, 0.5385], ["Ga", 0.6671, 0.6672, 0.5386], ["Ga", 0.8332, 0.0003, 0.5389], ["Ga", 0.6666, 0.1667, 0.5385], ["Ga", 0.8338, 0.5013, 0.5384], ["Ga", 0.9997, 0.8333, 0.5387], ["Ga", 0.9995, 0.3334, 0.5386], ["N", 0.0, 0.5, 0.525], ["N", 0.1667, 0.8333, 0.525], ["N", 0.0, 0.0, 0.525], ["N", 0.1667, 0.3333, 0.525], ["N", 0.3333, 0.6667, 0.525], ["N", 0.3333, 0.1667, 0.525], ["N", 0.5, 0.5, 0.525], ["N", 0.6667, 0.8333, 0.525], ["N", 0.5, 0.0, 0.525], ["N", 0.6667, 0.3333, 0.525], ["N", 0.8333, 0.6667, 0.525], ["N", 0.8333, 0.1667, 0.525], ["Ga", 0.0, 0.5, 0.4836], ["Ga", 0.1667, 0.8333, 0.4836], ["Ga", 0.0, 0.0, 0.4836], ["Ga", 0.1667, 0.3333, 0.4836], ["Ga", 0.3333, 0.6667, 0.4836], ["Ga", 0.3333, 0.1667, 0.4836], ["Ga", 0.5, 0.5, 0.4836], ["Ga", 0.6667, 0.8333, 0.4836], ["Ga", 0.5, 0.0, 0.4836], ["Ga", 0.6667, 0.3333, 0.4836], ["Ga", 0.8333, 0.6667, 0.4836], ["Ga", 0.8333, 0.1667, 0.4836], ["N", 0.1667, 0.6667, 0.4701], ["N", 0.3333, 1.0, 0.4701], ["N", 0.1667, 0.1667, 0.4701], ["N", 0.3333, 0.5, 0.4701], ["N", 0.5, 0.8333, 0.4701], ["N", 0.5, 0.3333, 0.4701], ["N", 0.6667, 0.6667, 0.4701], ["N", 0.8333, 1.0, 0.4701], ["N", 0.6667, 0.1667, 0.4701], ["N", 0.8333, 0.5, 0.4701], ["N", 0.0, 0.8333, 0.4701], ["N", 1.0, 0.3333, 0.4701], ["Ga", 0.1667, 0.6667, 0.4287], ["Ga", 0.3333, 1.0, 0.4287], ["Ga", 0.1667, 0.1667, 0.4287], ["Ga", 0.3333, 0.5, 0.4287], ["Ga", 0.5, 0.8333, 0.4287], ["Ga", 0.5, 0.3333, 0.4287], ["Ga", 0.6667, 0.6667, 0.4287], ["Ga", 0.8333, 1.0, 0.4287], ["Ga", 0.6667, 0.1667, 0.4287], ["Ga", 0.8333, 0.5, 0.4287], ["Ga", 0.0, 0.8333, 0.4287], ["Ga", 1.0, 0.3333, 0.4287], ["N", 0.0, 0.5, 0.4151], ["N", 0.1667, 0.8333, 0.4151], ["N", 0.0, 0.0, 0.4151], ["N", 0.1667, 0.3333, 0.4151], ["N", 0.3333, 0.6667, 0.4151], ["N", 0.3333, 0.1667, 0.4151], ["N", 0.5, 0.5, 0.4151], ["N", 0.6667, 0.8333, 0.4151], ["N", 0.5, 0.0, 0.4151], ["N", 0.6667, 0.3333, 0.4151], ["N", 0.8333, 0.6667, 0.4151], ["N", 0.8333, 0.1667, 0.4151], ["Ga", 0.0, 0.5, 0.3737], ["Ga", 0.1667, 0.8333, 0.3737], ["Ga", 0.0, 0.0, 0.3737], ["Ga", 0.1667, 0.3333, 0.3737], ["Ga", 0.3333, 0.6667, 0.3737], ["Ga", 0.3333, 0.1667, 0.3737], ["Ga", 0.5, 0.5, 0.3737], ["Ga", 0.6667, 0.8333, 0.3737], ["Ga", 0.5, 0.0, 0.3737], ["Ga", 0.6667, 0.3333, 0.3737], ["Ga", 0.8333, 0.6667, 0.3737], ["Ga", 0.8333, 0.1667, 0.3737], ["N", 0.1667, 0.6667, 0.3602], ["N", 0.3333, 1.0, 0.3602], ["N", 0.1667, 0.1667, 0.3602], ["N", 0.3333, 0.5, 0.3602], ["N", 0.5, 0.8333, 0.3602], ["N", 0.5, 0.3333, 0.3602], ["N", 0.6667, 0.6667, 0.3602], ["N", 0.8333, 1.0, 0.3602], ["N", 0.6667, 0.1667, 0.3602], ["N", 0.8333, 0.5, 0.3602], ["N", 0.0, 0.8333, 0.3602], ["N", 1.0, 0.3333, 0.3602], ["H", 0.3333, 1.0, 0.3386], ["H", 0.1667, 0.1667, 0.3386], ["H", 0.3333, 0.5, 0.3386], ["H", 0.5, 0.8333, 0.3386], ["H", 0.6667, 0.6667, 0.3386], ["H", 0.6667, 0.1667, 0.3386], ["H", 0.8333, 0.5, 0.3386], ["H", 0.0, 0.8333, 0.3386], ["H", 1.0, 0.3333, 0.3386], ["Ga", 0.9979, 0.4989, 0.0008], ["Ga", 0.1706, 0.8346, 0.9999], ["Ga", 0.0005, 0.9961, 0.0014], ["Ga", 0.1636, 0.3314, 0.9996], ["Ga", 0.3316, 0.6633, 0.0015], ["Ga", 0.3346, 0.166, 0.0004], ["Ga", 0.4973, 0.4978, 0.0011], ["Ga", 0.6663, 0.8312, 0.9995], ["Ga", 0.5009, 0.9964, 0.0004], ["Ga", 0.6657, 0.3301, 0.0012], ["Ga", 0.8308, 0.6652, 0.0006], ["Ga", 0.8328, 0.1652, 0.0003], ["N", 0.1646, 0.6651, 0.0136], ["N", 0.3365, 0.0012, 0.0143], ["N", 0.1659, 0.1653, 0.0135], ["N", 0.3291, 0.4966, 0.014], ["N", 0.5004, 0.8291, 0.0139], ["N", 0.5008, 0.3326, 0.0141], ["N", 0.6637, 0.6651, 0.0137], ["N", 0.8341, 0.9986, 0.0132], ["N", 0.6672, 0.1636, 0.0143], ["N", 0.831, 0.4995, 0.0137], ["N", 0.001, 0.8297, 0.0138], ["N", 0.9991, 0.3319, 0.0135], ["Ga", 0.1662, 0.6668, 0.0549], ["Ga", 0.334, 0.0004, 0.055], ["Ga", 0.1669, 0.1669, 0.0548], ["Ga", 0.3325, 0.4994, 0.0551], ["Ga", 0.5004, 0.8331, 0.055], ["Ga", 0.5, 0.333, 0.0551], ["Ga", 0.6661, 0.6667, 0.0549], ["Ga", 0.8333, 1.0, 0.0548], ["Ga", 0.6666, 0.166, 0.0551], ["Ga", 0.8329, 0.5001, 0.055], ["Ga", 0.0005, 0.8327, 0.055], ["Ga", 0.0001, 0.333, 0.0548], ["N", 0.0, 0.5, 0.0685], ["N", 0.1667, 0.8333, 0.0685], ["N", 0.0, 0.0, 0.0685], ["N", 0.1667, 0.3333, 0.0685], ["N", 0.3333, 0.6667, 0.0685], ["N", 0.3333, 0.1667, 0.0685], ["N", 0.5, 0.5, 0.0685], ["N", 0.6667, 0.8333, 0.0685], ["N", 0.5, 0.0, 0.0685], ["N", 0.6667, 0.3333, 0.0685], ["N", 0.8333, 0.6667, 0.0685], ["N", 0.8333, 0.1667, 0.0685], ["Ga", 0.0, 0.5, 0.1099], ["Ga", 0.1667, 0.8333, 0.1099], ["Ga", 0.0, 0.0, 0.1099], ["Ga", 0.1667, 0.3333, 0.1099], ["Ga", 0.3333, 0.6667, 0.1099], ["Ga", 0.3333, 0.1667, 0.1099], ["Ga", 0.5, 0.5, 0.1099], ["Ga", 0.6667, 0.8333, 0.1099], ["Ga", 0.5, 0.0, 0.1099], ["Ga", 0.6667, 0.3333, 0.1099], ["Ga", 0.8333, 0.6667, 0.1099], ["Ga", 0.8333, 0.1667, 0.1099], ["N", 0.1667, 0.6667, 0.1234], ["N", 0.3333, 1.0, 0.1234], ["N", 0.1667, 0.1667, 0.1234], ["N", 0.3333, 0.5, 0.1234], ["N", 0.5, 0.8333, 0.1234], ["N", 0.5, 0.3333, 0.1234], ["N", 0.6667, 0.6667, 0.1234], ["N", 0.8333, 1.0, 0.1234], ["N", 0.6667, 0.1667, 0.1234], ["N", 0.8333, 0.5, 0.1234], ["N", 0.0, 0.8333, 0.1234], ["N", 1.0, 0.3333, 0.1234], ["Ga", 0.1667, 0.6667, 0.1648], ["Ga", 0.3333, 1.0, 0.1648], ["Ga", 0.1667, 0.1667, 0.1648], ["Ga", 0.3333, 0.5, 0.1648], ["Ga", 0.5, 0.8333, 0.1648], ["Ga", 0.5, 0.3333, 0.1648], ["Ga", 0.6667, 0.6667, 0.1648], ["Ga", 0.8333, 1.0, 0.1648], ["Ga", 0.6667, 0.1667, 0.1648], ["Ga", 0.8333, 0.5, 0.1648], ["Ga", 0.0, 0.8333, 0.1648], ["Ga", 1.0, 0.3333, 0.1648], ["N", 0.0, 0.5, 0.1783], ["N", 0.1667, 0.8333, 0.1783], ["N", 0.0, 0.0, 0.1783], ["N", 0.1667, 0.3333, 0.1783], ["N", 0.3333, 0.6667, 0.1783], ["N", 0.3333, 0.1667, 0.1783], ["N", 0.5, 0.5, 0.1783], ["N", 0.6667, 0.8333, 0.1783], ["N", 0.5, 0.0, 0.1783], ["N", 0.6667, 0.3333, 0.1783], ["N", 0.8333, 0.6667, 0.1783], ["N", 0.8333, 0.1667, 0.1783], ["Ga", 0.0, 0.5, 0.2197], ["Ga", 0.1667, 0.8333, 0.2197], ["Ga", 0.0, 0.0, 0.2197], ["Ga", 0.1667, 0.3333, 0.2197], ["Ga", 0.3333, 0.6667, 0.2197], ["Ga", 0.3333, 0.1667, 0.2197], ["Ga", 0.5, 0.5, 0.2197], ["Ga", 0.6667, 0.8333, 0.2197], ["Ga", 0.5, 0.0, 0.2197], ["Ga", 0.6667, 0.3333, 0.2197], ["Ga", 0.8333, 0.6667, 0.2197], ["Ga", 0.8333, 0.1667, 0.2197], ["N", 0.1667, 0.6667, 0.2333], ["N", 0.3333, 1.0, 0.2333], ["N", 0.1667, 0.1667, 0.2333], ["N", 0.3333, 0.5, 0.2333], ["N", 0.5, 0.8333, 0.2333], ["N", 0.5, 0.3333, 0.2333], ["N", 0.6667, 0.6667, 0.2333], ["N", 0.8333, 1.0, 0.2333], ["N", 0.6667, 0.1667, 0.2333], ["N", 0.8333, 0.5, 0.2333], ["N", 0.0, 0.8333, 0.2333], ["N", 1.0, 0.3333, 0.2333], ["H", 0.3333, 1.0, 0.2549], ["H", 0.1667, 0.1667, 0.2549], ["H", 0.3333, 0.5, 0.2549], ["H", 0.5, 0.8333, 0.2549], ["H", 0.6667, 0.6667, 0.2549], ["H", 0.6667, 0.1667, 0.2549], ["H", 0.8333, 0.5, 0.2549], ["H", 0.0, 0.8333, 0.2549], ["H", 1.0, 0.3333, 0.2549], ["N", 0.6467, 0.8254, 0.6334], ["O", 0.34, 0.8323, 0.6755], ["O", 0.8165, 0.3113, 0.8524], ["O", 0.0085, 0.5232, 0.6331], ["O", 0.9623, 0.4709, 0.9626], ["O", 0.5469, 0.2451, 0.8759], ["Ta", 0.0139, 0.8449, 0.6591], ["O", 0.1415, 0.1453, 0.9185], ["O", 0.4612, 0.4729, 0.9632], ["O", 0.6928, 0.8524, 0.9602], ["Ta", 0.0724, 0.7478, 0.8863], ["O", 0.357, 0.0818, 0.7748], ["Ta", 0.0295, 0.3684, 0.8703], ["O", 0.6997, 0.5385, 0.6797], ["O", 0.3214, 0.5275, 0.7952], ["Ta", 0.4969, 0.5489, 0.8072], ["Ta", 0.6443, 0.6564, 0.6518], ["O", 0.3204, 0.1692, 0.6318], ["Ta", 0.3346, 0.8123, 0.9404], ["Ta", 0.1909, 0.9557, 0.7545], ["Ta", 0.7351, 0.3933, 0.8748], ["O", 0.803, 0.494, 0.7879], ["O", 0.3328, 0.0328, 0.9123], ["O", 0.7772, 0.3535, 0.6829], ["O", 0.5446, 0.7451, 0.7935], ["N", 0.7052, 0.3551, 0.6314], ["O", 0.9073, 0.0508, 0.7419], ["N", 0.5352, 0.7061, 0.6817], ["O", 0.1556, 0.3055, 0.6305], ["Ta", 0.5005, 0.6103, 0.7169], ["O", 0.0924, 0.4397, 0.8314], ["O", 0.6804, 0.8552, 0.8587], ["N", 0.0075, 0.992, 0.6341], ["O", 0.0442, 0.7385, 0.8141], ["O", 0.6523, 0.0212, 0.6792], ["N", 0.4523, 0.4134, 0.71], ["Zn", 0.9967, 0.1874, 0.9332], ["O", 0.6768, 0.153, 0.9179], ["Ta", 0.6568, 0.987, 0.933], ["Ta", 0.6778, 0.8832, 0.8186], ["N", 0.3345, 0.1715, 0.9597], ["O", 0.1698, 0.0752, 0.7306], ["N", 0.0118, 0.8365, 0.9159], ["Ta", 0.5279, 0.8579, 0.6586], ["O", 0.3323, 0.6895, 0.6319], ["Zn", 0.8457, 0.7022, 0.7266], ["O", 0.4306, 0.4523, 0.8394], ["N", 0.5064, 0.9798, 0.9606], ["O", 0.5133, 0.2004, 0.6777], ["Ta", 0.1094, 0.4061, 0.7932], ["Ta", 0.3556, 0.0892, 0.8718], ["O", 0.9541, 0.3261, 0.9109], ["Ta", 0.1789, 0.6627, 0.6564], ["Zn", 0.0348, 0.0525, 0.8779], ["Ta", 0.6378, 0.3699, 0.7657], ["O", 0.2196, 0.8893, 0.8655], ["O", 0.666, 0.3042, 0.9625], ["Ta", 0.8346, 0.8181, 0.9363], ["O", 0.1809, 0.5676, 0.6874], ["Ta", 0.5959, 0.356, 0.7019], ["O", 0.3768, 0.6545, 0.7364], ["N", 0.5137, 0.5141, 0.6324], ["Ta", 0.9867, 0.6371, 0.7819], ["Zn", 0.2743, 0.7276, 0.7137], ["O", 0.9741, 0.5591, 0.8747], ["Ta", 0.7546, 0.7322, 0.8644], ["Zn", 0.7783, 0.2122, 0.8151], ["Zn", 0.3276, 0.3765, 0.8729], ["Zn", 0.4944, 0.1465, 0.9458], ["Ta", 0.461, 0.0324, 0.8006], ["N", 0.6234, 0.0168, 0.8152], ["O", 0.8596, 0.9672, 0.8051], ["O", 0.7426, 0.4827, 0.7331], ["O", 0.4055, 0.0745, 0.834], ["O", 0.719, 0.5389, 0.8607], ["O", 0.0912, 0.0062, 0.7876], ["N", 0.8365, 0.6788, 0.6352], ["N", 0.0001, 0.7659, 0.7545], ["O", 0.1634, 0.2833, 0.7728], ["O", 0.2429, 0.1617, 0.8651], ["Ta", 0.9916, 0.1078, 0.7759], ["O", 0.3199, 0.6708, 0.9623], ["O", 0.0145, 0.674, 0.6748], ["O", 0.4107, 0.3709, 0.9074], ["O", 0.1954, 0.7273, 0.9104], ["O", 0.8143, 0.6847, 0.9622], ["O", 0.2078, 0.4472, 0.883], ["O", 0.2663, 0.867, 0.7344], ["O", 0.3466, 0.8458, 0.7927], ["O", 0.5219, 0.4349, 0.7805], ["O", 0.182, 0.9997, 0.6732], ["O", 0.6808, 0.6819, 0.8242], ["Zn", 0.0149, 0.8948, 0.8211], ["O", 0.9903, 0.1896, 0.8646], ["Ta", 0.1654, 0.991, 0.9381], ["O", 0.9074, 0.8388, 0.6921], ["Ta", 0.3257, 0.328, 0.9418], ["N", 0.5159, 0.0221, 0.6344], ["O", 0.7255, 0.7141, 0.9048], ["O", 0.8336, 0.9937, 0.9195], ["O", 0.0966, 0.5488, 0.7727], ["N", 0.9307, 0.2364, 0.7918], ["Ta", 0.68, 0.179, 0.6549], ["Ta", 0.8293, 0.3366, 0.9392], ["Ta", 0.1595, 0.1618, 0.6497], ["O", 0.6287, 0.2248, 0.7889], ["O", 0.6665, 0.6901, 0.735], ["O", 0.8309, 0.1691, 0.9604], ["O", 0.5475, 0.2414, 0.7354], ["N", 0.9489, 0.8552, 0.8607], ["N", 0.2073, 0.8656, 0.9605], ["Ta", 0.8333, 0.5048, 0.6541], ["O", 0.1596, 0.3198, 0.9598], ["O", 0.1174, 0.1955, 0.6873], ["Zn", 0.9839, 0.025, 0.7081], ["O", 0.4975, 0.854, 0.9142], ["Zn", 0.3657, 0.7078, 0.7743], ["Zn", 0.2729, 0.2574, 0.7137], ["Zn", 0.3598, 0.0292, 0.6559], ["O", 0.0059, 0.9738, 0.9617], ["O", 0.1575, 0.8212, 0.633], ["O", 0.7745, 0.4341, 0.9132], ["O", 0.817, 0.1789, 0.6326]]}, "definitions": "The barrier for holes is the channel's valence edge less the insulator's, and that for electrons is the insulator's conduction edge less the channel's. By our own rule, the glass's valence edge passes over one filled level for every 20 anions, which in oxides usually puts it 0.2 to 0.7 eV under the highest, and with nitrogen can put it further. Its conduction edge passes over up to as many empty levels that are spread over fewer than ten atoms.", "run_times": ["r²SCAN and HSE06 on the channel's crystal (4 atoms): 11 s on 16 vCPUs (Intel Xeon).", "melt, quench and vibrations of the glass with PET-MAD, 6 runs (106 atoms): 2,419 to 3,362 s each on 4 vCPUs (AMD EPYC).", "r²SCAN relaxation of the glass in the DFT code, 6 runs (106 atoms): 447 to 1,446 s each on 16 vCPUs (Intel Xeon).", "levels of the glass in the DFT code, once with HSE06 and twice with dielectric-dependent PBE0, 6 runs (106 atoms): 379 to 686 s each on 16 vCPUs (Intel Xeon).", "melt and quench of the insulator on the channel with PET-MAD, 10 runs (291 atoms): 920 to 1,784 s each on 16 vCPUs (AMD EPYC, Intel Xeon).", "r²SCAN relaxation of the stack in the DFT code, 10 runs (381 atoms): 364 to 1,590 s each on 16 vCPUs (Intel Xeon)."]}